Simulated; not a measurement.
{"formula": "C13H12CrO5", "space_group": "P-1", "property": "relaxed structure and formation energy", "method": {"name": "r²SCAN+rVV10", "program": "dft", "known_error": "On molecular and organic crystals with hydrogen in our tests, none with a Hubbard U, it put 14 formation energies 0.1 eV per atom below their measured enthalpies, and made volumes 5% too small, on average. Its competing phases and elements may have used any of our builds. Put on one zero, their energies agreed within 0.13 meV per atom in nine of ten, but about one magnetic run in fifty ended in another state."}, "notes": ["The hull is built from a list of measured and predicted phases of these elements, in the same method. Most of those were relaxed by a learned potential and then loosely by DFT, which in a few left the potential's cell as it was.", "In our tests the cohesive energies of 22 transition metals missed by 0.4 eV per atom on average, and a compound carries its elements' errors in proportion.", "The formation energy leaves out zero-point energy, which matters with so much hydrogen.", "The cohesive energy is relative to free atoms, and not to free molecules.", "An organic compound can lie far above the hull and still keep, since its bonds change only over high barriers.", "The groups are judged by their atoms' distances, and leave out bonds to metals.", "A label such as H1 counts that element's sites, in the structure's order.", "Our list of phases has no other structure of this formula, so none was compared.", "In a crystal of molecules, the gap in r²SCAN+rVV10 was typically 35 to 45% narrower than by G₀W₀ in our tests."], "values": {"formation_energy_eV_per_atom": -0.314, "energy_above_hull_meV_per_atom": 305, "cohesive_energy_eV_per_atom": 5.03, "band_gap_eV": 3.34, "gap_is_direct": false, "least_direct_gap_eV": 3.35, "density_g_per_cm3": 1.7, "volume_Å3_per_atom": 9.48, "magnetic_order": "none", "covalent_groups_of_non_metals_per_formula_unit": {"C10H12O2": 1, "CO": 3}, "dimensions_of_bonding": 0, "is_polar": false, "nearest_neighbours_Å": {"H–C": 1.08, "C–O": 1.16, "C–C": 1.4, "Cr–C": 1.81}, "neighbours": {"Cr": "9 C (3 at 1.81 to 1.83 and 6 at 2.19 to 2.25 Å)", "H1, H2, H3, H4, H5, H6, H7, H8, H9, H10, H11 and H12": "1 C at 1.08 to 1.10 Å", "C1": "2 O at 1.41 and 1.43 Å and 2 C at 1.52 and 1.53 Å", "C2": "3 C (1 at 1.40, 1 at 1.42 and 1 at 1.53 Å) and 1 Cr at 2.25 Å", "C3, C4, C6, C9 and C10": "1 H at 1.08 Å, 2 C at 1.40 to 1.42 Å (C–C–C 120°) and 1 Cr at 2.19 to 2.24 Å", "C5, C7 and C12": "1 O at 1.16 to 1.17 Å and 1 Cr at 1.81 to 1.83 Å (O–C–Cr 176 to 178°)", "C8": "3 H at 1.09 Å and 1 C at 1.52 Å", "C11 and C13": "2 H at 1.09 to 1.10 Å (110° apart), 1 O at 1.43 Å and 1 C at 1.51 Å (O–C–C 102 to 103°)", "O1 and O2": "2 C at 1.41 to 1.43 Å (106 to 108° apart)", "O3, O4 and O5": "1 C at 1.16 to 1.17 Å"}, "lowest_mixture_of_other_formulas": [{"formula": "C", "share_of_atoms": 0.379}, {"formula": "Cr(OH)3", "space_group": "R-3", "share_of_atoms": 0.226, "formation_energy_eV_per_atom": -1.597, "structure_is_by_analogy": true}, {"formula": "CH4", "space_group": "I-43m", "share_of_atoms": 0.202, "formation_energy_eV_per_atom": -0.258, "structure_is_from": "the Materials Project"}, {"formula": "H2O", "space_group": "R-3", "share_of_atoms": 0.194, "formation_energy_eV_per_atom": -1.067, "structure_is_from": "the Materials Project"}], "energy_above_that_mixture_meV_per_atom": 305}, "structure": {"cell": {"a": 7.087, "b": 7.001, "c": 13.685, "alpha": 76.23, "beta": 80.65, "gamma": 63.3}, "sites": [["Cr", "2i", 0.0505, 0.0491, 0.177], ["H", "2i", 0.0837, 0.0623, 0.6064], ["H", "2i", 0.144, 0.4715, 0.8135], ["H", "2i", 0.1551, 0.5683, 0.484], ["H", "2i", 0.2342, 0.158, 0.7292], ["H", "2i", 0.2655, 0.7361, 0.5058], ["H", "2i", 0.3002, 0.5633, 0.9352], ["H", "2i", 0.2908, 0.3018, 0.2442], ["H", "2i", 0.3519, 0.9037, 0.8932], ["H", "2i", 0.3469, 0.4659, 0.5762], ["H", "2i", 0.333, 0.4654, 0.3127], ["H", "2i", 0.353, 0.2094, 0.47], ["H", "2i", 0.4567, 0.0197, 0.3861], ["C", "2i", 0.0353, 0.692, 0.62], ["C", "2i", 0.1109, 0.7556, 0.7003], ["C", "2i", 0.1363, 0.9519, 0.6771], ["C", "2i", 0.1703, 0.6171, 0.7935], ["C", "2i", 0.1309, 0.8063, 0.125], ["C", "2i", 0.2231, 0.0046, 0.7461], ["C", "2i", 0.1883, 0.1531, 0.0685], ["C", "2i", 0.2141, 0.609, 0.5413], ["C", "2i", 0.2601, 0.6693, 0.8628], ["C", "2i", 0.2884, 0.8609, 0.8392], ["C", "2i", 0.2608, 0.3552, 0.3163], ["C", "2i", 0.2949, 0.8978, 0.2398], ["C", "2i", 0.3223, 0.1657, 0.4044], ["O", "2i", 0.0376, 0.4694, 0.3385], ["O", "2i", 0.1393, 0.1226, 0.4269], ["O", "2i", 0.1855, 0.645, 0.0964], ["O", "2i", 0.2776, 0.2143, -0.0011], ["O", "2i", 0.4525, 0.7892, 0.2795]], "relaxed_in": "r²SCAN+rVV10", "before_relaxation": {"source": "a measured one from the Crystallography Open Database", "space_group": "P-1", "cell": {"a": 7.195, "b": 7.212, "c": 13.924, "alpha": 75.57, "beta": 79.28, "gamma": 62.73}, "sites": [["Cr", "2i", 0.0696, 0.0483, 0.1782], ["H", "2i", 0.0715, 0.0513, 0.615], ["H", "2i", 0.1423, 0.5, 0.8093], ["H", "2i", 0.1651, 0.5734, 0.4941], ["H", "2i", 0.2079, 0.1435, 0.7267], ["H", "2i", 0.2528, 0.7288, 0.512], ["H", "2i", 0.2809, 0.5925, 0.9214], ["H", "2i", 0.3012, 0.3088, 0.2512], ["H", "2i", 0.3207, 0.9101, 0.8789], ["H", "2i", 0.3277, 0.4932, 0.5763], ["H", "2i", 0.3305, 0.452, 0.3144], ["H", "2i", 0.3483, 0.2142, 0.4604], ["H", "2i", 0.4517, 0.0501, 0.3844], ["C", "2i", 0.028, 0.6965, 0.6219], ["C", "2i", 0.096, 0.7634, 0.7003], ["C", "2i", 0.1147, 0.958, 0.6764], ["C", "2i", 0.1569, 0.629, 0.7921], ["C", "2i", 0.1577, 0.8107, 0.1231], ["C", "2i", 0.1964, 0.0129, 0.743], ["C", "2i", 0.2044, 0.1586, 0.0691], ["C", "2i", 0.2095, 0.6158, 0.5442], ["C", "2i", 0.24, 0.6843, 0.8593], ["C", "2i", 0.262, 0.8745, 0.8345], ["C", "2i", 0.2633, 0.3586, 0.3153], ["C", "2i", 0.3162, 0.9006, 0.2388], ["C", "2i", 0.3237, 0.1734, 0.4028], ["O", "2i", 0.0396, 0.4647, 0.3356], ["O", "2i", 0.1456, 0.1261, 0.4248], ["O", "2i", 0.2158, 0.6574, 0.0925], ["O", "2i", 0.2899, 0.2234, 0.0003], ["O", "2i", 0.4718, 0.798, 0.2761]]}}, "measured": ["Measured at 173 K: a = 7.195 Å, b = 7.212 Å, c = 13.924 Å, α = 75.57°, β = 79.28° and γ = 62.73° (Duke et al., Acta Crystallographica E, 2010; COD 2225045). The relaxed volume is 5.1% smaller. In the measured cell, the relaxed fractional coordinates put the farthest atom 0.31 Å from its measured place."], "notes_on_the_results": {"notes": ["DFT reaches this structure both by itself and after a learned potential has taken the relaxation's first steps. No distortion of lower symmetry was looked for, except any that an order of spins or orbitals brings, so the crystal may be unstable against one.", "Its volume ends 5% smaller than in the measured structure from which it began. The calculation leaves out thermal and zero-point expansion.", "The strongest bonds, judged by their lengths, form separate CrH₁₂C₁₃O₅ groups, and the shortest contact between those is H–H at 2.30 Å. Between atoms other than H it is C–O at 3.13 Å.", "The formation energy is relative to antiferromagnetic bcc Cr, H₂ molecules, graphite and O₂ molecules.", "No moments survive from a start with parallel spins.", "The band gap is indirect, from a point near k = (0.28, −0.06, 0.33) to a point near k = (0.14, 0.29, 0.51). The least direct gap lies at a point near k = (0.12, 0.23, 0.52). Here k is in the reciprocal axes of the conventional cell."]}, "run_times": {"relaxation_and_ground_state": ["The learned potential PET-OMat, first guess at the structure, which DFT may not use (62 atoms): 70 s on 4 vCPUs (AMD EPYC).", "r²SCAN+rVV10 single point, 2 runs (62 atoms, 18 k-points, spin-polarised): 13 to 14 s each on 16 vCPUs (AMD EPYC).", "r²SCAN+rVV10 relaxation, 4 runs (62 atoms): from 7 s (18 k-points, 2 steps) to 55 s (80 k-points, 2 steps) on 16 vCPUs, summing to 2.0 min.", "r²SCAN+rVV10 single point with band energies, 3 runs (62 atoms, 18 k-points): from 11 s (bands at 30 k-points) to 54 s (bands at 89 k-points) on 16 vCPUs, summing to 80 s.", "Together these used 66 vCPU-minutes."]}}